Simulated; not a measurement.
{"step": "POF3* → PF3* + O*", "face": "Rh(111)", "about": "Part of a network of reactions for the thermal atomic layer deposition of Rh on itself. The slab was cut from the crystal at rev-vdW-DF2's lattice (a = 3.811 Å), and is 6.6 Å thick, with its lowest 50% of atoms held. In rev-vdW-DF2's tests of this slab with Cl, CO and an adatom, a finer k-mesh than the energies' moved an energy of adsorption by up to 0.01 eV (0.6%), a wider cell (where the site was the same) by 0.04 eV (2.1%), and more held layers by 0.06 eV (3.0%), where the percentages are of those energies' mean size. The clean slab has no moment in rev-vdW-DF2, but r²SCAN+rVV10 has a magnetic state that is 3 meV an atom lower, which isn't used.", "method": "Plane-wave PAW DFT in our DFT code. rev-vdW-DF2 made the structures and vibrations, from starts that learned potentials proposed, and r²SCAN+rVV10, optB88-vdW and RPBE are single points on those structures. optB88-vdW is close kin to rev-vdW-DF2, so their agreement shows little, and RPBE has no dispersion, so it binds large fragments too weakly. A star marks what is adsorbed. Each fragment is alone in its cell on a clean face, where a film that grows is crowded and rough. Energies are electronic, with no zero-point energy unless they say so. The slab is Rh64, with its lowest 32 atoms held, in a cell of 1.01 nm² by 22.5 Å, with a dipole correction. Its k-mesh is 2×2 shifted for structures and 3×3 shifted for energies, which are extrapolated from a Gaussian smearing of 0.2 eV. Each energy had a search for lower electronic states. rev-vdW-DF2's also tested for a magnet, and the other methods have spin only where it found one. Wavenumbers are with the slab held still, so by the reduced mass the stretch of a bond to one of its atoms is too low, by up to about half where that atom is much the lighter. Reactants and products are each at their lowest found, and apart, from runs that aren't among those timed here. Free molecules and solids were relaxed in rev-vdW-DF2 too, in cells and meshes of their own, and each method has one cutoff for them and the slab. Atoms count as bonded within 1.22 times the sum of their covalent radii plus 0.1 Å, and hollows of different stacking aren't told apart.", "search": "The learned potential PET-MAD began 18 scans and 40 guesses with the bonds half made, and refined the lowest, which it also tried at 24 other places. Another learned potential climbed from 32 copies of the lowest tops. DFT tried 3 of the lowest paths, and a lower one may exist. Moves between sites and conformers are taken to be faster than the step. One calculator jumped between all these structures, which is the likely cause of any warning on its trajectory's energy.", "known_errors": ["Against 15 barriers of small molecules on Ru, Rh, Ir and NiAl, derived from measurements (three are those of functionals that match molecular beams, one of them RPBE), the mean absolute error was 0.41 eV (46% of the mean size) in rev-vdW-DF2, 0.50 (55%) in r²SCAN+rVV10, 0.35 (39%) in optB88-vdW and 0.16 (18%) in RPBE. On average rev-vdW-DF2 put the 7 from the gas 0.56 eV (77%) too low, the 5 splittings on the surface 0.29 eV (31%) too low and the 3 recombinations 0.28 eV (22%) too high. In rev-vdW-DF2, 29 differences between them of over 0.2 eV (0.87 on average) were 58% off, and 86% had the right sign. So rev-vdW-DF2 missed our pass mark (0.2 eV and 25%, with differences under 50% off and 85% right in sign). RPBE met it. Trends between faces are barely tested. No measured case had a halogen, a precursor or a large ligand, or was on Mo or a silicide.", "A random 162 steps were searched again on PET-MAD alone, about three times as hard and from another seed. In rev-vdW-DF2 its top was over 0.1 eV lower (about 14% of a typical barrier) in 24, and that much higher in 11. Only 10 of the lower ones were converged saddles that lead to the products, and those were at most 0.5 eV lower.", "As a test of the program alone, VASP made r²SCAN+rVV10 single points on the same structures for 1099 steps of smaller fragments without spin. Its barriers differed from our DFT code's by a mean 0.004 eV (0.6% of their mean size), and by at most 0.03."], "outcome": "The top is a saddle that was converged on DFT's forces, with a negative curvature along its mode. DFT relaxations from its two sides gave the structures before and after it. Those could stop at 0.05 eV/Å, so either may be a shelf and no true minimum.", "top_above_the_reactants_eV": {"rev-vdW-DF2": 0.11, "r²SCAN+rVV10": 0.17, "optB88-vdW": 0.1, "RPBE": 0.09, "range": "0.08 eV, 68% of their mean size (0.07 eV without RPBE)"}, "top_above_the_free_molecule_eV": {"rev-vdW-DF2": -0.38, "r²SCAN+rVV10": -0.53, "optB88-vdW": -0.41, "RPBE": 0.57, "range": "1.10 eV, 233% of their mean size (0.15 eV without RPBE)", "signs": "differ, but only by RPBE's"}, "reaction_energy_eV": {"rev-vdW-DF2": -0.77, "r²SCAN+rVV10": -0.77, "optB88-vdW": -0.76, "RPBE": -0.86, "range": "0.10 eV, 13% of their mean size (0.01 eV without RPBE)", "signs": "agree"}, "rates": {"about": "By transition-state theory, at kT/h over the highest in free energy of the top and the two sides, with no tunnelling, diffusion or count of equivalent paths. Where two fragments meet, a constant is per site, and is to be multiplied by both coverages. The adsorbate's atoms vibrate harmonically on a rigid slab, with imaginary modes and those under 50 cm⁻¹ raised to that, which understates the entropy of what is loosely bound.", "°C": [200, 300, 400], "forward": {"rev-vdW-DF2_zero_point_change_to_the_top_eV": -0.02, "rev-vdW-DF2_prefactor_over_the_top_at_300_°C_per_s": "7.4e+12", "log10_rate_constant_per_s": {"rev-vdW-DF2": [11.9, 12.1, 12.3], "r²SCAN+rVV10": [11.3, 11.6, 11.8], "optB88-vdW": [12.0, 12.2, 12.3], "RPBE": [12.1, 12.3, 12.4], "range": [0.8, 0.7, 0.6], "range_without_RPBE": [0.7, 0.6, 0.5]}}, "backward": {"rev-vdW-DF2_zero_point_change_to_the_top_eV": -0.02, "rev-vdW-DF2_prefactor_over_the_top_at_300_°C_per_s": "2.9e+12", "log10_rate_constant_per_s": {"rev-vdW-DF2": [3.3, 4.9, 6.1], "r²SCAN+rVV10": [2.7, 4.4, 5.6], "optB88-vdW": [3.5, 5.1, 6.2], "RPBE": [2.6, 4.3, 5.5], "range": [0.9, 0.8, 0.7], "range_without_RPBE": [0.8, 0.7, 0.6]}}, "from_the_gas": {"about": "Of an ideal gas that is trapped at every collision, and then either leaves or takes this step, on 15 sites a nm².", "collisions_per_site_and_s_at_10_Pa": [7900.0, 7200.0, 6600.0], "log10_chance_per_collision": {"rev-vdW-DF2": [-0.3, -0.7, -1.1], "r²SCAN+rVV10": [0.0, -0.1, -0.3], "optB88-vdW": [-0.2, -0.5, -0.8], "RPBE": [-10.1, -9.0, -8.1], "range": [10.1, 8.9, 7.8], "range_without_RPBE": [0.3, 0.6, 0.8]}}}, "in_rev-vdW-DF2": {"apart": {"POF3*": "O to 2 Rh; P to 1 Rh", "PF3*": "P to 1 Rh", "O*": "O to 3 Rh"}, "along_the_path": {"before": {"eV_against_the_top_on_the_structures_mesh": -0.09, "parting_O1–P2_Å": 1.76, "bonded": "O to 2 Rh; P to 1 Rh"}, "top": {"eV_against_the_top_on_the_structures_mesh": 0.0, "parting_O1–P2_Å": 2.14, "bonded": "O to 2 Rh; P to 1 Rh"}, "after": {"eV_against_the_top_on_the_structures_mesh": -0.76, "parting_O1–P2_Å": 3.46, "bonded": "O to 3 Rh; P to 1 Rh"}}, "at_the_top": {"bonds_to_the_slab_Å": {"O1–Rh(s)": [2.0, 2.0], "P2–Rh(s)": [2.22]}, "own_bonds_Å": {"O1–P2": 2.14, "P2–F3": 1.57, "P2–F4": 1.61, "P2–F5": 1.57}, "bader_charge_e": -0.62, "bader_charges_e": {"O1": -0.81, "P2": 2.56, "F3": -0.79, "F4": -0.8, "F5": -0.79}, "work_function_eV": {"clean": 5.43, "with_it": 5.85}, "d_band_centre_of_the_bonded_atoms_when_clean_eV": -1.77, "largest_move_of_a_slab_atom_Å": 0.13, "wavenumbers_cm-1": "200i 41 66 90 172 196 208 321 370 397 488 513 732 819 850", "structure_Å": "O1 0.00 0.00 1.55; P2 1.73 1.01 2.30; F3 0.66 1.81 3.14; F4 2.99 1.74 2.99; F5 1.90 -0.31 3.14; Rh(s) 0.62 -1.20 0.08; Rh(s) -0.73 1.14 0.08; Rh(s) 2.04 1.17 0.11"}}, "notes": ["In RPBE the reactant lies above the free molecule at this structure, so that method's rates here mean little.", "No barrier was sought between the gas and its adsorbed state."], "run_times": ["a search for a fragment's poses with the learned potential PET-MAD (69 atoms): 810 s on 16 vCPUs (AMD EPYC).", "a search for a step's saddles with the learned potential PET-MAD (69 atoms): 965 s on 16 vCPUs (AMD EPYC).", "rev-vdW-DF2 search for a saddle and its ends in our DFT code, with the learned potential PET-MAD choosing the steps, 2 runs (69 atoms): 412 to 728 s each on 16 vCPUs (AMD EPYC).", "rev-vdW-DF2 relaxation of a slab in our DFT code (64 atoms): 27 s on 16 vCPUs (AMD EPYC).", "rev-vdW-DF2 single point on a slab in our DFT code, with a search for lower electronic states, 3 runs (64 to 69 atoms): 21 to 409 s each on 16 vCPUs (AMD EPYC).", "r²SCAN+rVV10 single point on a slab in our DFT code, with a search for lower electronic states, 2 runs (64 to 69 atoms): 103 to 128 s each on 16 vCPUs (AMD EPYC).", "optB88-vdW single point on a slab in our DFT code, with a search for lower electronic states, 2 runs (64 to 69 atoms): 43 to 69 s each on 16 vCPUs (AMD EPYC).", "RPBE single point on a slab in our DFT code, with a search for lower electronic states, 2 runs (64 to 69 atoms): 26 to 44 s each on 16 vCPUs (AMD EPYC).", "searches for saddles and their ends with a learned potential, and not DFT (69 atoms): 5 s on one shared H100.", "rev-vdW-DF2 force constants of an adsorbate by finite differences in our DFT code (69 atoms): 398 s on 16 vCPUs (AMD EPYC)."]}